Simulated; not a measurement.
{"formula": "Ca2MgAu3Zn4", "space_group": "P-4m2", "property": "Bader charges", "method": {"name": "r²SCAN, with Bader's analysis of the density", "program": "our DFT code", "known_error": "In our tests on over 100 crystals, our DFT code's and VASP's mean charges of an element differed by 0.01 e in the median, and by about 0.3 e at most, in perchlorates, where our DFT code's match a calculation with all the electrons."}, "notes": ["Sites are numbered by element in the order of the structure's list, and are given only where an element's atoms differ by 0.05 e or more.", "A Bader charge is not an oxidation state: in a salt it's usually smaller, and in an alloy it also counts how the atoms share the space.", "Our own script averages the atoms' charges, and gives any maximum of the density on a bond between two like atoms of a non-metal or metalloid to those atoms.", "Electrons between the atoms, as in an electride, count as an atom's unless the density has a maximum there.", "The values leave out spin–orbit coupling."], "structure": {"cell": {"a": 4.103, "c": 11.865}, "sites": [["Ca", "2g", 0, 0.5, 0.2605], ["Mg", "1a", 0, 0, 0], ["Au", "1b", 0.5, 0.5, 0], ["Au", "2g", 0, 0.5, 0.6391], ["Zn", "1c", 0.5, 0.5, 0.5], ["Zn", "1d", 0, 0, 0.5], ["Zn", "2g", 0, 0.5, 0.853]], "relaxed_in": "r²SCAN", "starting_structure": "a calculated one from the Alexandria database"}, "values": {"mean_charges_e": {"Ca": 1.43, "Mg": 1.49, "Au": -1.35, "Zn": -0.08}, "charges_of_unlike_sites_e": {"Au1": -1.52, "Au2": -1.27, "Zn1": 0.29, "Zn2": 0.3, "Zn3": -0.45}, "mean_basin_volumes_Å3": {"Ca": 14.3, "Mg": 7.0, "Au": 29.6, "Zn": 18.8}}, "ground_state": {"method": "r²SCAN", "program": "our DFT code", "energy_above_hull_meV_per_atom": 52, "magnetic_order": "none"}, "run_times": {"this_property": ["Our DFT code, r²SCAN single point with Bader charges (10 atoms, 432 k-points): 35 s on 4 vCPUs (AMD EPYC)."]}}